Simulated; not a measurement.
{"formula": "NiRuRhIr", "space_group": "R3m", "property": "magnetocrystalline anisotropy and orbital moments", "method": {"name": "r²SCAN with spin–orbit coupling, in the projected form, by second variation, summed by tetrahedra", "program": "dft", "known_error": "On 20 ferromagnetic metals in our tests, given their measured structures and orders, it had the measured easy direction for 16 and the anisotropy constant within a factor of two for 10, but another order can reverse its sign. r²SCAN has no unique form for spins that can tilt. On 60 random magnets with small cells, in the DFT code but with smearing, older PAW data and coarser k-meshes, the spin–orbit part in its multicollinear form, which we trust less, differed from the projected form's by a median of 21%, and had the other sign for 6. In the projected form, second variation came within 10% of self-consistent runs for 56 of the 58 of those that had both."}, "notes": ["With so heavy an element, second variation can be a third off a self-consistent result.", "The anisotropy is for 0 K, and includes the dipolar energy. We haven't tested the orbital moments against measurements.", "The remaining notes are on the crystal's structure and ground state.", "r²SCAN can give a metal moments that are too large, or that the real one lacks, and can choose the wrong order."], "caution": "The crystal's structure or ground state is in some doubt; see the notes after the results.", "values": {"anisotropy_constant_MJ_per_m3": 1.69, "anisotropy_energy_meV_per_magnetic_atom": 0.56, "easy_axis": "c", "direction_is_clear_of_the_k_point_error": true, "orbital_moments_μB": {"spins along c": {"Ni": 0.058, "Ru": 0.006, "Rh": 0.01, "Ir": 0.002}, "spins along a": {"Ni": 0.034, "Ru": -0.001, "Rh": 0.015, "Ir": 0.003}}}, "structure": {"cell": {"a": 2.683, "c": 25.356}, "sites": [["Ni", "3a", 0, 0, 0], ["Ru", "3a", 0, 0, 0.1661], ["Rh", "3a", 0, 0, 0.5844], ["Ir", "3a", 0, 0, 0.4146]], "relaxed_in": "r²SCAN", "starting_structure": "a calculated one from the Alexandria database"}, "ground_state": {"method": "r²SCAN", "program": "dft", "energy_above_hull_meV_per_atom": 68, "magnetic_order": "antiferromagnetic", "kind_of_order_is_decided_in_this_method": false}, "notes_on_the_results": {"notes": ["In the calculated order, spins are parallel out to 8.05 Å, and opposed in all of the Ni–Ni pairs at 8.59 Å and in all at 9.00 Å. The real crystal's pattern can be another.", "Spin–orbit coupling is added to the collinear state by second variation. In r²SCAN the spin moments within atomic spheres are Ni ±0.70, Ru ±0.15, Rh ±0.28, Ir ±0.05 μB.", "The easy axis is c. Spins at right angles to it, along a, cost 0.56 meV per magnetic atom more, so K = 1.69 MJ/m³, to within about 0.10 from the k-points and how they are summed.", "In meV per magnetic atom, the energy along a less that along c is made of +0.63 from spin–orbit coupling in second variation with smearing, −0.06 from removing the smearing and −0.01 from the dipolar fields between the atoms (without a sample's shape). Half the change in each element's spin–orbit energy is Ni +0.10, Ru −0.05, Rh +0.05, Ir +0.45. That splits what two elements cause together equally between them, and would add up to the first part if second order were exact.", "Orbital moments are means over a site's atoms, projected on orthogonalised (Löwdin) atomic orbitals, in second variation, and positive where parallel to the atom's spin.", "The dipolar part is summed over the spin density of the run without spin–orbit coupling. It leaves out each atom's field on itself, taking an atom to be all the points that lie nearest to it.", "In its projected form, r²SCAN sees the spin density only along the direction that is being tested, so a tilt of the spins away from that direction has no exchange field.", "The finest k-mesh has 3,136 points. The directions' energies are summed on it by tetrahedra, which have no smearing but converge more slowly with the k-mesh. The density, the spin and orbital moments and the elements' shares have a Gaussian smearing of 0.1 eV. The PAW data and the cutoff, of 627 eV, are the defaults of the DFT code.", "The remaining notes are on the crystal's structure and ground state.", "The magnetic order is undecided, since the lowest states are too close to rank with confidence."]}, "run_times": {"this_property": ["r²SCAN single point (8 atoms, 392 k-points, spin-polarised): 53 s on 4 vCPUs (Intel Xeon).", "NumPy and SciPy, dipolar sum over the spin density: 5 s on 4 vCPUs (Intel Xeon).", "r²SCAN single point with force-theorem magnetic anisotropy, continued from the converged state, 2 runs (8 atoms, 392 k-points, spin-polarised): 74 s and 5.0 min (3,136-point k-mesh for the non-self-consistent bands) on 4 vCPUs (Intel Xeon).", "Together these used 29 vCPU-minutes."]}}